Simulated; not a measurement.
{"formula": "C12H15N3O7S", "space_group": "P2_1", "property": "effective masses", "method": {"name": "r²SCAN+rVV10 without spin–orbit coupling or phonons, as the bare bands' conductivity masses, averaged over each edge's carriers at 300 K", "program": "The DFT code and BoltzTraP2 26.3.1"}, "notes": ["A carrier's mass is the harmonic mean over directions.", "The distance to the next band is the least at one k-point, among the states within 0.1 eV of the edge.", "A density-of-states mass gives the effective density of states at 300 K, and can lie under the conductivity mass where a band isn't parabolic.", "Values are capped at 50 mₑ. A heavier mass is only rough, and the interpolation's noise can make it far too light.", "Coordinates of k are in the reciprocal axes of the conventional cell.", "The remaining notes are on the crystal's structure and ground state.", "In a crystal of molecules, the gap in r²SCAN+rVV10 was typically 35 to 45% narrower than by G₀W₀ in our tests."], "structure": {"cell": {"a": 6.458, "b": 12.804, "c": 8.466, "beta": 104.4}, "sites": [["C", "2a", 0.0976, 0, 0.502], ["C", "2a", 0.0974, 0.9075, 0.417], ["C", "2a", 0.1424, 0.0029, 0.6704], ["C", "2a", 0.1482, 0.8155, 0.5061], ["C", "2a", 0.1913, 0.9098, 0.7572], ["C", "2a", 0.2696, 0.2906, 0.184], ["C", "2a", 0.279, 0.3946, 0.1337], ["C", "2a", 0.3111, 0.2656, 0.3476], ["C", "2a", 0.3282, 0.4731, 0.2485], ["C", "2a", 0.3603, 0.3447, 0.4649], ["C", "2a", 0.368, 0.4494, 0.4151], ["C", "2a", 0.4023, 0.3205, 0.639], ["H", "2a", 0.0652, 0.9049, 0.2854], ["H", "2a", 0.0623, 0.0723, 0.4347], ["H", "2a", 0.1145, 0.7168, 0.3152], ["H", "2a", 0.113, 0.6057, 0.8476], ["H", "2a", 0.1431, 0.0751, 0.7361], ["H", "2a", 0.2162, 0.7486, 0.7336], ["H", "2a", 0.2291, 0.6598, 0.5031], ["H", "2a", 0.2484, 0.4128, 0.0049], ["H", "2a", 0.2358, 0.9682, 0.9879], ["H", "2a", 0.2821, 0.836, 0.9797], ["H", "2a", 0.3069, 0.1853, 0.3864], ["H", "2a", 0.3363, 0.5541, 0.2129], ["H", "2a", 0.3619, 0.6263, 0.897], ["H", "2a", 0.3938, 0.2111, 0.7906], ["H", "2a", 0.4341, 0.494, 0.6338], ["O", "2a", 0.0211, 0.2298, 0.9106], ["O", "2a", 0.1577, 0.0965, 0.1178], ["O", "2a", 0.236, 0.6235, 0.8053], ["O", "2a", 0.3947, 0.176, 0.9713], ["O", "2a", 0.3819, 0.2211, 0.6713], ["O", "2a", 0.4102, 0.5269, 0.5236], ["O", "2a", 0.4527, 0.3877, 0.7467], ["N", "2a", 0.154, 0.7214, 0.4385], ["N", "2a", 0.1929, 0.8197, 0.672], ["N", "2a", 0.2376, 0.9035, 0.9197], ["S", "2a", 0.2028, 0.1914, 0.0357]], "relaxed_in": "r²SCAN+rVV10", "starting_structure": "a measured one from the Crystallography Open Database"}, "values": {"electron_mass_mₑ": 7.7, "electron_masses_by_direction_mₑ": {"at 2° from a": 2.8, "at 2° from the normal to the ab plane": 31, "along b": "over 50"}, "electron_density_of_states_mass_mₑ": 9.7, "effective_density_of_conduction_states_at_300_K_per_cm3": 7.6e+20, "conduction_bottom_at": "zone-boundary point k = (0.5, 0, 0)", "distance_to_the_next_conduction_band_eV": 0.0, "hole_mass_mₑ": 18, "hole_masses_by_direction_mₑ": {"along b": 6.1, "at 14° from c": "over 50", "at 14° from the normal to the bc plane": "over 50"}, "hole_density_of_states_mass_mₑ": 15, "effective_density_of_valence_states_at_300_K_per_cm3": 1.5e+21, "valence_top_at": "zone-boundary point k = (0.5, 0, 0)", "distance_to_the_next_valence_band_eV": 0.0}, "ground_state": {"method": "r²SCAN+rVV10", "program": "dft", "energy_above_hull_meV_per_atom": 154, "magnetic_order": "none"}, "notes_on_the_results": {"notes": ["Electrons, whose edge lies at the zone-boundary point k = (0.5, 0, 0): 2.80 mₑ at 2° from a, 30.8 at 2° from the normal to the ab plane and 670 along b, with a harmonic mean of 7.67. Their density-of-states mass, with all bands and valleys, is 9.71 mₑ. At the edge's own wavevector, the next band lies 0.01 eV higher. Among the states within 0.1 eV of the edge, that vertical distance falls to zero.", "Holes, whose edge lies at the zone-boundary point k = (0.5, 0, 0): 6.10 mₑ along b, 310 at 14° from c and 620 at 14° from the normal to the bc plane, with a harmonic mean of 17.8. Their density-of-states mass, with all bands and valleys, is 15.4 mₑ. At the edge's own wavevector, the next band lies 0.09 eV lower. Among the states within 0.1 eV of the edge, that vertical distance falls to zero.", "The interpolation failed our checks on a uniform k-mesh of 90 points, so these masses are from one of 210, with any finer points near the band edges.", "The remaining notes are on the crystal's structure and ground state.", "Its volume ends 6% smaller than in the measured structure from which it began. The calculation leaves out thermal and zero-point expansion."], "on_the_method": {"known_error": "We have no test on crystals of molecules or on bands as narrow as its electrons' and holes', whose masses depend strongly on the functional, and whose real carriers often hop as small polarons."}}, "run_times": {"this_property": ["r²SCAN+rVV10 single point with band energies, 12 runs (76 atoms, 20 k-points): from 20 s (bands at 1 k-point) to 6.7 min (bands at 320 k-points) on 16 vCPUs (Intel Xeon), summing to 41 min.", "BoltzTraP2, band interpolation and Boltzmann transport, 2 runs (76 atoms, 4 bands): 3 s (362 irreducible k-points) and 8 s (933 irreducible k-points) on 4 vCPUs (AMD EPYC).", "Together these used 11 vCPU-hours."]}}